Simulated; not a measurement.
{"formula": "Y2Ni4GeP3", "space_group": "P-4m2", "property": "plasma frequency and Fermi velocity", "method": {"name": "r²SCAN", "program": "The DFT code and BoltzTraP2 26.3.1", "known_error": "In our tests on 28 metals, its plasma frequencies missed the measured ones by 13% in the median and were mostly too high, most of all in the magnets Fe and FeSn, at 1.7 and 2.6 times the measured."}, "notes": ["BoltzTraP2 interpolated the bands from 900 irreducible k-points. The sums over the Fermi surface are at 300 K, without spin–orbit coupling. The plasma frequency is Drude's, unscreened. All electrons are taken to have one mean free path λ, which isn't calculated. Correlations that make electrons heavier are left out."], "values": {"plasma_frequency_eV": 3.78, "rms_fermi_velocity_1e5_m_per_s": 4.09, "resistivity_times_mean_free_path_1e-16_ohm_m2": 15.2, "lowest_plasma_frequency_eV": 2.79, "highest_plasma_frequency_eV": 4.18, "resistivity_times_mean_free_path_along_best_axis_1e-16_ohm_m2": 12.6, "resistivity_times_mean_free_path_along_worst_axis_1e-16_ohm_m2": 25.4}, "structure": {"cell": {"a": 3.925, "c": 9.386}, "sites": [["Y", "2g", 0, 0.5, 0.2438], ["Ni", "1a", 0, 0, 0], ["Ni", "1b", 0.5, 0.5, 0], ["Ni", "2g", 0, 0.5, 0.631], ["Ge", "1c", 0.5, 0.5, 0.5], ["P", "1d", 0, 0, 0.5], ["P", "2g", 0, 0.5, 0.8703]], "relaxed_in": "r²SCAN", "starting_structure": "a calculated one from the Alexandria database"}, "ground_state": {"method": "r²SCAN", "program": "dft", "energy_above_hull_meV_per_atom": 41, "magnetic_order": "none"}, "notes_on_the_results": {"notes": ["The plasma frequency is 4.18 eV in the ab plane and 2.79 along c, with a root mean square of 3.78. On their own k-mesh, these sums have 0.47 states per eV and atom at the Fermi level.", "The resistivity times λ is 12.6 × 10⁻¹⁶ Ω m² in the ab plane and 25.4 along c, with a harmonic mean of 15.2."]}, "run_times": {"this_property": ["r²SCAN single point with band energies (10 atoms, 294 k-points, bands at 60 k-points): 19 s on 4 vCPUs (AMD EPYC).", "r²SCAN single point with band energies, 6 runs (10 atoms, 294 k-points): from 10 s (bands at 147 k-points) to 31 s (bands at 900 k-points) on 16 vCPUs (AMD EPYC), summing to 1.8 min.", "BoltzTraP2, band interpolation and Boltzmann transport, 4 runs (10 atoms, 5 bands): from 3 s (60 irreducible k-points) to 8 s (900 irreducible k-points) on 4 vCPUs (AMD EPYC), summing to 19 s.", "Together these used 32 vCPU-minutes."]}}